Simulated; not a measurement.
{"formula": "LiCa2C3H", "space_group": "P4/mbm", "property": "point defect", "of": {"defect": "Li vacancy"}, "method": {"name": "DD-RSH-CAM supercell at one k-point, with the atoms held where r²SCAN left them after a search in PBEsol, and corrected for its size", "program": "VASP 6.6.1, with our DFT code for the band gap and the permittivities, and pydefect 0.10.1 for the correction"}, "notes": ["Charges from +3 to −1 were calculated, in a supercell of 56 atoms whose images lie 9.6 Å apart. There, at one mean-value k-point, away from Γ, VASP relaxed 15 defect structures with PBEsol, and then, with r²SCAN, the best at each charge that the defect held. A relaxation stops, often at its first step in the second functional, once it is predicted to gain under 4 meV more in the first or 8 meV in the second, and that gain is counted. One that runs out of steps may have up to 50 meV left. The size correction (after Kumagai and Oba) uses a static permittivity of 13 to 45 by axis.", "A shallow level's depth isn't the hybrid's own, since the model takes its mass and permittivity from the study in r²SCAN.", "The remaining notes are on the crystal's structure and ground state.", "The gap in r²SCAN is typically 20 to 30% too narrow, by our tests."], "values": {"host_band_gap_eV": 2.33, "stable_charges": [0, -1], "transition_levels": [{"charges": "0/-1", "above_valence_band_eV": 0.0, "below_conduction_band_eV": 2.33, "kind": "shallow acceptor"}]}, "structure": {"cell": {"a": 6.792, "c": 3.75}, "sites": [["Li", "2a", 0, 0, 0], ["Ca", "4h", 0.1815, 0.6815, 0.5], ["C", "2d", 0, 0.5, 0], ["C", "4g", 0.3624, 0.8624, 0], ["H", "2b", 0, 0, 0.5]], "relaxed_in": "r²SCAN", "starting_structure": "a measured one from the Crystallography Open Database"}, "ground_state": {"method": "r²SCAN", "program": "our DFT code", "energy_above_hull_meV_per_atom": 0, "magnetic_order": "none"}, "notes_on_the_results": {"notes": ["VASP then ran DD-RSH-CAM on two of the defect's structures and on the perfect cell, with the atoms held. Those are the states that were stable in r²SCAN or might become so, and the hybrid hasn't tested any other charge. The valence-band top is the perfect cell's highest level, moved by r²SCAN's step from its k-point to the true top, and the gap of 2.3 eV is DD-RSH-CAM's by our DFT code. DD-RSH-CAM's share of exact exchange falls from 100% at short range to 16% at long range, which is the inverse of the crystal's electronic permittivity, and is half way between at 0.4 Å.", "As the Fermi level rises through the gap, the defect's charge goes from 0 to −1. (0/−1) is shallow: no deeper state of its hole was found, and a hydrogen-like model with a calculated band mass of 0.37 free-electron masses binds it by under 0.01 eV. No positive state was found to be stable in the gap.", "Counting from the valence-band top, the study from r²SCAN's energies, in HSE06's gap of 2.0 eV, has (0/−1) shallow, under 0.01 eV from the valence-band top by a hydrogen-like model.", "At a charge of −1, its 2 nearest H (at first 1.87 Å away) move about 0.05 Å outwards."], "on_the_method": {"known_error": "This sort of defect wasn't checked systematically, but donors' levels deeper than 0.1 eV were 0.4 eV from measured ones on average, and anion vacancies' 0.2 eV."}}, "run_times": {"this_property": ["Our DFT code, r²SCAN DFPT permittivity and Born charges with their ground state (14 atoms, 80 k-points, further k-points of its own for the field's response): 12 s on 16 vCPUs (AMD EPYC).", "Our DFT code, RPA@r²SCAN dielectric matrix at one q-point with its ground state (14 atoms, 4 k-points, 722 empty bands, 150 eV screening cutoff): 8 s on 16 vCPUs (AMD EPYC).", "Our DFT code, DD-RSH-CAM single point (14 atoms, 54 k-points): 14 s on 16 vCPUs (AMD EPYC).", "Our DFT code, DD-RSH-CAM's screened stand-in single point with band energies (14 atoms, 54 k-points, bands at 4 k-points): 48 s on 16 vCPUs (Intel Xeon).", "Our DFT code, r²SCAN single point (14 atoms, 48 k-points): 9 s on 4 vCPUs (Intel Xeon).", "Our DFT code, HSE06 single point with band energies (14 atoms, 54 k-points, bands at 4 k-points): 40 s on 16 vCPUs (Intel Xeon).", "Our DFT code, r²SCAN single point with band energies (14 atoms, 108 k-points, bands at 4 k-points): 13 s on 4 vCPUs (Intel Xeon).", "Our DFT code, r²SCAN DFPT Γ-point phonons, permittivity and Born charges with their ground state (14 atoms, 80 k-points, further k-points of its own for the field's response): 19 s on 16 vCPUs (AMD EPYC).", "Our DFT code, r²SCAN DFPT Γ-point phonons with their ground state (14 atoms, 350 k-points): 35 s on 16 vCPUs (AMD EPYC).", "pydefect, finite-size charge corrections, 21 runs: 2 to 3 s each on 4 vCPUs, summing to 46 s.", "Its runs, timed or not, include those on the perfect crystal, and the semilocal search for the defect's structures."]}}